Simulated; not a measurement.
{"series": "XPS shifts: pairs of H in oxygen vacancies in amorphous In–Zn oxide (In:Zn = 1:1)", "what_changes": "the site", "about": "These values are gathered from the members' own records, and the series may have further members that aren't given here. A pair of members is compared in the methods that have both. The methods disagree on it if two put it in opposite orders, each by more than any stated margin, and it's otherwise too close to tell if one is within that margin. Signs are counted likewise. A percentage is null where the mean size is within the margin. Agreement between methods doesn't show that they're right.", "quantities": [{"quantity": "the change from the perfect film in the mean initial-state shift of the O within 4 Å of the defect at charge 0, in eV", "methods_and_checks": ["Plane-wave PAW DFT in VASP 6.6.1, with the potentials In_d, Ga_d_GW, Zn, O and H, at 450 eV, in a periodic amorphous cell of about 72 metal atoms, made self-consistent at the one k-point (¼, ¼, ¼). Each run begins with a rough one in PBEsol, which in a charged cell gives a BRMIX warning, as it starts from neutral atoms. Every run is a single point at a structure that r²SCAN relaxed in our DFT code, in a cell that a learned potential had quenched. A defect's structure is a minimum from a search about one site. It needn't be the lowest there, nor its charge the stable one. The cell has one defect for about 100 O, and a uniform background cancels any charge. Its O are matched to the perfect film's by the least movement, which also names any vacant site, and a distance from the defect is from the nearest of that site and its H. r²SCAN and LAK are meta-GGAs, and HSE06 is a screened hybrid. A shift is a core electron's binding energy, as XPS sees it, less its element's mean in the perfect cell. An initial-state shift has no hole, and is that of the depth of r²SCAN's 1s level, for the metals too. A shift with the hole comes from the cost in total energy of taking an electron from one atom's O 1s, In 3d, Ga 2p or Zn 2p shell and out of the cell, while the valence electrons relax, without spin, and the atoms and the other core electrons are held. That cost less the 1s level's depth is set against its mean over eight O, or two atoms of that metal, drawn at random from the perfect cell, and the difference is added to the initial-state shift. A defect's cell is aligned with the perfect one on the levels of the half of the atoms that lie furthest from the defect. The atoms described are any hydroxyl's O, the nearest metal to any H on metal and, where electrons are trapped, the nearby metal or pair of metals whose spheres gain most s electrons in r²SCAN. Beside an H, those must also match the metals that hold the electrons in our DFT code. If that leaves no O or no metal, the most changed one is added, which is that within 4 Å whose 1s level the defect moves most, up or down. In, Ga and Zn count as bonded to O within 2.65, 2.35 and 2.5 Å, and to H within 2.45, 2.2 and 2.25, and H to O within 1.3. An initial-state shift can have the wrong sign beside a defect: in our first 450 or so defects, r²SCAN's hole added 0.4 to 1.0 eV at a hydroxyl, and took 0.3 to 1.0 eV from a metal with trapped electrons, 0.2 ± 0.1 from a hydride's metal and 0.1 ± 0.2 from an O beside a vacancy. Beside a charged defect that was alone, with no free carriers, the shifts would be roughly 0.2 eV higher for each positive charge and lower for each negative one, which can be 100% of them, and that isn't added. The few drawn atoms leave the zero of the shifts with a hole unsure by about 0.04 eV, or 8% of a shift of 0.5 eV. In five defects' cells, a cutoff of 600 eV or four k-points moved r²SCAN's shifts by at most 0.01 eV, or 2% of their mean size. Between gases, such shifts were within about 5% of those of PySCF with all electrons, though each metal had only two or three gases. No larger cell was tried, and no second code has repeated a film. Against hydroxyls' measured O 1s shifts in eight crystalline hydroxides and oxyhydroxides, r²SCAN's were 14% (0.16 eV) off on average, mostly too small, which passes our bar of 25%. LAK's and HSE06's were 12% off. In amorphous InGaZnO₄, ZnGa₂O₄ and ZnAl₂O₄, seven separations of O 1s from a metal's line, less the same in that metal's own oxide, were 92% (0.23 eV) off in r²SCAN, which misses that bar, though the sources themselves scatter by 0.1 to 0.3 eV. The shifts of metal–metal bonds in GaSe and InSe had the right sign and were 33% too small, but are too few for a test. No shift at a vacancy or a hydride was checked."], "members": [{"member": "cell 1, site 97", "note": "Its form leaves a lasting rearrangement of the film.", "r²SCAN": -0.01}, {"member": "cell 2, site 135", "r²SCAN": -0.01}, {"member": "cell 3, site 139", "r²SCAN": -0.01}, {"member": "cell 4, site 126", "note": "Its form leaves a lasting rearrangement of the film.", "r²SCAN": 0.12}, {"member": "cell 5, site 97", "note": "Its form relaxes to another structure in HSE06.", "r²SCAN": -0.12}, {"member": "cell 6, site 82", "note": "Its form leaves a lasting rearrangement of the film.", "r²SCAN": -0.16}, {"member": "cell 7, site 131", "r²SCAN": 0.02}]}, {"quantity": "the change from the perfect film in the number of the cell's O with an initial-state shift of over +0.8 eV at charge 0", "methods_and_checks": ["Plane-wave PAW DFT in VASP 6.6.1, with the potentials In_d, Ga_d_GW, Zn, O and H, at 450 eV, in a periodic amorphous cell of about 72 metal atoms, made self-consistent at the one k-point (¼, ¼, ¼). Each run begins with a rough one in PBEsol, which in a charged cell gives a BRMIX warning, as it starts from neutral atoms. Every run is a single point at a structure that r²SCAN relaxed in our DFT code, in a cell that a learned potential had quenched. A defect's structure is a minimum from a search about one site. It needn't be the lowest there, nor its charge the stable one. The cell has one defect for about 100 O, and a uniform background cancels any charge. Its O are matched to the perfect film's by the least movement, which also names any vacant site, and a distance from the defect is from the nearest of that site and its H. r²SCAN and LAK are meta-GGAs, and HSE06 is a screened hybrid. A shift is a core electron's binding energy, as XPS sees it, less its element's mean in the perfect cell. An initial-state shift has no hole, and is that of the depth of r²SCAN's 1s level, for the metals too. A shift with the hole comes from the cost in total energy of taking an electron from one atom's O 1s, In 3d, Ga 2p or Zn 2p shell and out of the cell, while the valence electrons relax, without spin, and the atoms and the other core electrons are held. That cost less the 1s level's depth is set against its mean over eight O, or two atoms of that metal, drawn at random from the perfect cell, and the difference is added to the initial-state shift. A defect's cell is aligned with the perfect one on the levels of the half of the atoms that lie furthest from the defect. The atoms described are any hydroxyl's O, the nearest metal to any H on metal and, where electrons are trapped, the nearby metal or pair of metals whose spheres gain most s electrons in r²SCAN. Beside an H, those must also match the metals that hold the electrons in our DFT code. If that leaves no O or no metal, the most changed one is added, which is that within 4 Å whose 1s level the defect moves most, up or down. In, Ga and Zn count as bonded to O within 2.65, 2.35 and 2.5 Å, and to H within 2.45, 2.2 and 2.25, and H to O within 1.3. An initial-state shift can have the wrong sign beside a defect: in our first 450 or so defects, r²SCAN's hole added 0.4 to 1.0 eV at a hydroxyl, and took 0.3 to 1.0 eV from a metal with trapped electrons, 0.2 ± 0.1 from a hydride's metal and 0.1 ± 0.2 from an O beside a vacancy. Beside a charged defect that was alone, with no free carriers, the shifts would be roughly 0.2 eV higher for each positive charge and lower for each negative one, which can be 100% of them, and that isn't added. The few drawn atoms leave the zero of the shifts with a hole unsure by about 0.04 eV, or 8% of a shift of 0.5 eV. In five defects' cells, a cutoff of 600 eV or four k-points moved r²SCAN's shifts by at most 0.01 eV, or 2% of their mean size. Between gases, such shifts were within about 5% of those of PySCF with all electrons, though each metal had only two or three gases. No larger cell was tried, and no second code has repeated a film. Against hydroxyls' measured O 1s shifts in eight crystalline hydroxides and oxyhydroxides, r²SCAN's were 14% (0.16 eV) off on average, mostly too small, which passes our bar of 25%. LAK's and HSE06's were 12% off. In amorphous InGaZnO₄, ZnGa₂O₄ and ZnAl₂O₄, seven separations of O 1s from a metal's line, less the same in that metal's own oxide, were 92% (0.23 eV) off in r²SCAN, which misses that bar, though the sources themselves scatter by 0.1 to 0.3 eV. The shifts of metal–metal bonds in GaSe and InSe had the right sign and were 33% too small, but are too few for a test. No shift at a vacancy or a hydride was checked."], "members": [{"member": "cell 1, site 97", "note": "Its form leaves a lasting rearrangement of the film.", "r²SCAN": 0.0}, {"member": "cell 2, site 135", "r²SCAN": 0.0}, {"member": "cell 3, site 139", "r²SCAN": -1.0}, {"member": "cell 4, site 126", "note": "Its form leaves a lasting rearrangement of the film.", "r²SCAN": 0.0}, {"member": "cell 5, site 97", "note": "Its form relaxes to another structure in HSE06.", "r²SCAN": 0.0}, {"member": "cell 6, site 82", "note": "Its form leaves a lasting rearrangement of the film.", "r²SCAN": 0.0}, {"member": "cell 7, site 131", "r²SCAN": 0.0}]}, {"quantity": "the change from the perfect film in the mean initial-state shift of the O other than a hydroxyl's within 4 Å of the defect at charge +2, in eV", "methods_and_checks": ["Plane-wave PAW DFT in VASP 6.6.1, with the potentials In_d, Ga_d_GW, Zn, O and H, at 450 eV, in a periodic amorphous cell of about 72 metal atoms, made self-consistent at the one k-point (¼, ¼, ¼). Each run begins with a rough one in PBEsol, which in a charged cell gives a BRMIX warning, as it starts from neutral atoms. Every run is a single point at a structure that r²SCAN relaxed in our DFT code, in a cell that a learned potential had quenched. A defect's structure is a minimum from a search about one site. It needn't be the lowest there, nor its charge the stable one. The cell has one defect for about 100 O, and a uniform background cancels any charge. Its O are matched to the perfect film's by the least movement, which also names any vacant site, and a distance from the defect is from the nearest of that site and its H. r²SCAN and LAK are meta-GGAs, and HSE06 is a screened hybrid. A shift is a core electron's binding energy, as XPS sees it, less its element's mean in the perfect cell. An initial-state shift has no hole, and is that of the depth of r²SCAN's 1s level, for the metals too. A shift with the hole comes from the cost in total energy of taking an electron from one atom's O 1s, In 3d, Ga 2p or Zn 2p shell and out of the cell, while the valence electrons relax, without spin, and the atoms and the other core electrons are held. That cost less the 1s level's depth is set against its mean over eight O, or two atoms of that metal, drawn at random from the perfect cell, and the difference is added to the initial-state shift. A defect's cell is aligned with the perfect one on the levels of the half of the atoms that lie furthest from the defect. The atoms described are any hydroxyl's O, the nearest metal to any H on metal and, where electrons are trapped, the nearby metal or pair of metals whose spheres gain most s electrons in r²SCAN. Beside an H, those must also match the metals that hold the electrons in our DFT code. If that leaves no O or no metal, the most changed one is added, which is that within 4 Å whose 1s level the defect moves most, up or down. In, Ga and Zn count as bonded to O within 2.65, 2.35 and 2.5 Å, and to H within 2.45, 2.2 and 2.25, and H to O within 1.3. An initial-state shift can have the wrong sign beside a defect: in our first 450 or so defects, r²SCAN's hole added 0.4 to 1.0 eV at a hydroxyl, and took 0.3 to 1.0 eV from a metal with trapped electrons, 0.2 ± 0.1 from a hydride's metal and 0.1 ± 0.2 from an O beside a vacancy. Beside a charged defect that was alone, with no free carriers, the shifts would be roughly 0.2 eV higher for each positive charge and lower for each negative one, which can be 100% of them, and that isn't added. The few drawn atoms leave the zero of the shifts with a hole unsure by about 0.04 eV, or 8% of a shift of 0.5 eV. In five defects' cells, a cutoff of 600 eV or four k-points moved r²SCAN's shifts by at most 0.01 eV, or 2% of their mean size. Between gases, such shifts were within about 5% of those of PySCF with all electrons, though each metal had only two or three gases. No larger cell was tried, and no second code has repeated a film. Against hydroxyls' measured O 1s shifts in eight crystalline hydroxides and oxyhydroxides, r²SCAN's were 14% (0.16 eV) off on average, mostly too small, which passes our bar of 25%. LAK's and HSE06's were 12% off. In amorphous InGaZnO₄, ZnGa₂O₄ and ZnAl₂O₄, seven separations of O 1s from a metal's line, less the same in that metal's own oxide, were 92% (0.23 eV) off in r²SCAN, which misses that bar, though the sources themselves scatter by 0.1 to 0.3 eV. The shifts of metal–metal bonds in GaSe and InSe had the right sign and were 33% too small, but are too few for a test. No shift at a vacancy or a hydride was checked."], "members": [{"member": "cell 1, site 97", "r²SCAN": 0.12}, {"member": "cell 2, site 135", "r²SCAN": 0.15}, {"member": "cell 3, site 139", "note": "Its form relaxes to another structure in HSE06.", "r²SCAN": 0.17}, {"member": "cell 4, site 126", "r²SCAN": 0.17}, {"member": "cell 5, site 97", "r²SCAN": -0.01}, {"member": "cell 6, site 82", "note": "Its form leaves a lasting rearrangement of the film.", "r²SCAN": 0.04}, {"member": "cell 7, site 131", "r²SCAN": 0.13}]}, {"quantity": "the change from the perfect film in the number of the cell's O other than a hydroxyl's with an initial-state shift of over +0.8 eV at charge +2", "methods_and_checks": ["Plane-wave PAW DFT in VASP 6.6.1, with the potentials In_d, Ga_d_GW, Zn, O and H, at 450 eV, in a periodic amorphous cell of about 72 metal atoms, made self-consistent at the one k-point (¼, ¼, ¼). Each run begins with a rough one in PBEsol, which in a charged cell gives a BRMIX warning, as it starts from neutral atoms. Every run is a single point at a structure that r²SCAN relaxed in our DFT code, in a cell that a learned potential had quenched. A defect's structure is a minimum from a search about one site. It needn't be the lowest there, nor its charge the stable one. The cell has one defect for about 100 O, and a uniform background cancels any charge. Its O are matched to the perfect film's by the least movement, which also names any vacant site, and a distance from the defect is from the nearest of that site and its H. r²SCAN and LAK are meta-GGAs, and HSE06 is a screened hybrid. A shift is a core electron's binding energy, as XPS sees it, less its element's mean in the perfect cell. An initial-state shift has no hole, and is that of the depth of r²SCAN's 1s level, for the metals too. A shift with the hole comes from the cost in total energy of taking an electron from one atom's O 1s, In 3d, Ga 2p or Zn 2p shell and out of the cell, while the valence electrons relax, without spin, and the atoms and the other core electrons are held. That cost less the 1s level's depth is set against its mean over eight O, or two atoms of that metal, drawn at random from the perfect cell, and the difference is added to the initial-state shift. A defect's cell is aligned with the perfect one on the levels of the half of the atoms that lie furthest from the defect. The atoms described are any hydroxyl's O, the nearest metal to any H on metal and, where electrons are trapped, the nearby metal or pair of metals whose spheres gain most s electrons in r²SCAN. Beside an H, those must also match the metals that hold the electrons in our DFT code. If that leaves no O or no metal, the most changed one is added, which is that within 4 Å whose 1s level the defect moves most, up or down. In, Ga and Zn count as bonded to O within 2.65, 2.35 and 2.5 Å, and to H within 2.45, 2.2 and 2.25, and H to O within 1.3. An initial-state shift can have the wrong sign beside a defect: in our first 450 or so defects, r²SCAN's hole added 0.4 to 1.0 eV at a hydroxyl, and took 0.3 to 1.0 eV from a metal with trapped electrons, 0.2 ± 0.1 from a hydride's metal and 0.1 ± 0.2 from an O beside a vacancy. Beside a charged defect that was alone, with no free carriers, the shifts would be roughly 0.2 eV higher for each positive charge and lower for each negative one, which can be 100% of them, and that isn't added. The few drawn atoms leave the zero of the shifts with a hole unsure by about 0.04 eV, or 8% of a shift of 0.5 eV. In five defects' cells, a cutoff of 600 eV or four k-points moved r²SCAN's shifts by at most 0.01 eV, or 2% of their mean size. Between gases, such shifts were within about 5% of those of PySCF with all electrons, though each metal had only two or three gases. No larger cell was tried, and no second code has repeated a film. Against hydroxyls' measured O 1s shifts in eight crystalline hydroxides and oxyhydroxides, r²SCAN's were 14% (0.16 eV) off on average, mostly too small, which passes our bar of 25%. LAK's and HSE06's were 12% off. In amorphous InGaZnO₄, ZnGa₂O₄ and ZnAl₂O₄, seven separations of O 1s from a metal's line, less the same in that metal's own oxide, were 92% (0.23 eV) off in r²SCAN, which misses that bar, though the sources themselves scatter by 0.1 to 0.3 eV. The shifts of metal–metal bonds in GaSe and InSe had the right sign and were 33% too small, but are too few for a test. No shift at a vacancy or a hydride was checked."], "members": [{"member": "cell 1, site 97", "r²SCAN": 0.0}, {"member": "cell 2, site 135", "r²SCAN": 0.0}, {"member": "cell 3, site 139", "note": "Its form relaxes to another structure in HSE06.", "r²SCAN": 2.0}, {"member": "cell 4, site 126", "r²SCAN": 0.0}, {"member": "cell 5, site 97", "r²SCAN": 0.0}, {"member": "cell 6, site 82", "note": "Its form leaves a lasting rearrangement of the film.", "r²SCAN": 0.0}, {"member": "cell 7, site 131", "r²SCAN": 1.0}]}, {"quantity": "the In 3d shift of the nearest metal to an H on metal at charge 0, with the hole, in eV", "methods_and_checks": ["Plane-wave PAW DFT in VASP 6.6.1, with the potentials In_d, Ga_d_GW, Zn, O and H, at 450 eV, in a periodic amorphous cell of about 72 metal atoms, made self-consistent at the one k-point (¼, ¼, ¼). Each run begins with a rough one in PBEsol, which in a charged cell gives a BRMIX warning, as it starts from neutral atoms. Every run is a single point at a structure that r²SCAN relaxed in our DFT code, in a cell that a learned potential had quenched. A defect's structure is a minimum from a search about one site. It needn't be the lowest there, nor its charge the stable one. The cell has one defect for about 100 O, and a uniform background cancels any charge. Its O are matched to the perfect film's by the least movement, which also names any vacant site, and a distance from the defect is from the nearest of that site and its H. r²SCAN and LAK are meta-GGAs, and HSE06 is a screened hybrid. A shift is a core electron's binding energy, as XPS sees it, less its element's mean in the perfect cell. An initial-state shift has no hole, and is that of the depth of r²SCAN's 1s level, for the metals too. A shift with the hole comes from the cost in total energy of taking an electron from one atom's O 1s, In 3d, Ga 2p or Zn 2p shell and out of the cell, while the valence electrons relax, without spin, and the atoms and the other core electrons are held. That cost less the 1s level's depth is set against its mean over eight O, or two atoms of that metal, drawn at random from the perfect cell, and the difference is added to the initial-state shift. A defect's cell is aligned with the perfect one on the levels of the half of the atoms that lie furthest from the defect. The atoms described are any hydroxyl's O, the nearest metal to any H on metal and, where electrons are trapped, the nearby metal or pair of metals whose spheres gain most s electrons in r²SCAN. Beside an H, those must also match the metals that hold the electrons in our DFT code. If that leaves no O or no metal, the most changed one is added, which is that within 4 Å whose 1s level the defect moves most, up or down. In, Ga and Zn count as bonded to O within 2.65, 2.35 and 2.5 Å, and to H within 2.45, 2.2 and 2.25, and H to O within 1.3. An initial-state shift can have the wrong sign beside a defect: in our first 450 or so defects, r²SCAN's hole added 0.4 to 1.0 eV at a hydroxyl, and took 0.3 to 1.0 eV from a metal with trapped electrons, 0.2 ± 0.1 from a hydride's metal and 0.1 ± 0.2 from an O beside a vacancy. Beside a charged defect that was alone, with no free carriers, the shifts would be roughly 0.2 eV higher for each positive charge and lower for each negative one, which can be 100% of them, and that isn't added. The few drawn atoms leave the zero of the shifts with a hole unsure by about 0.04 eV, or 8% of a shift of 0.5 eV. In five defects' cells, a cutoff of 600 eV or four k-points moved r²SCAN's shifts by at most 0.01 eV, or 2% of their mean size. Between gases, such shifts were within about 5% of those of PySCF with all electrons, though each metal had only two or three gases. No larger cell was tried, and no second code has repeated a film. Against hydroxyls' measured O 1s shifts in eight crystalline hydroxides and oxyhydroxides, r²SCAN's were 14% (0.16 eV) off on average, mostly too small, which passes our bar of 25%. LAK's and HSE06's were 12% off. In amorphous InGaZnO₄, ZnGa₂O₄ and ZnAl₂O₄, seven separations of O 1s from a metal's line, less the same in that metal's own oxide, were 92% (0.23 eV) off in r²SCAN, which misses that bar, though the sources themselves scatter by 0.1 to 0.3 eV. The shifts of metal–metal bonds in GaSe and InSe had the right sign and were 33% too small, but are too few for a test. No shift at a vacancy or a hydride was checked."], "members": [{"member": "cell 1, site 97, In 21 (4 O and 1 H)", "note": "Its form leaves a lasting rearrangement of the film.", "r²SCAN": 0.18, "LAK": 0.17, "HSE06": 0.18}, {"member": "cell 2, site 135, In 5 (5 O and 1 H)", "r²SCAN": -0.09, "LAK": -0.05, "HSE06": -0.11}, {"member": "cell 2, site 135, In 6 (4 O and 2 H)", "r²SCAN": 0.01, "LAK": 0.0, "HSE06": 0.02}, {"member": "cell 4, site 126, In 17 (5 O and 1 H)", "note": "Its form leaves a lasting rearrangement of the film.", "r²SCAN": 0.13, "LAK": 0.15, "HSE06": 0.09}, {"member": "cell 4, site 126, In 7 (4 O and 2 H)", "note": "Its form leaves a lasting rearrangement of the film.", "r²SCAN": -0.02, "LAK": -0.03, "HSE06": -0.05}, {"member": "cell 5, site 97, In 18 (4 O and 1 H)", "note": "Its form relaxes to another structure in HSE06.", "r²SCAN": 0.06, "LAK": 0.02, "HSE06": 0.06}, {"member": "cell 6, site 82, In 1 (5 O and 1 H)", "note": "Its form leaves a lasting rearrangement of the film.", "r²SCAN": -0.12, "LAK": -0.11, "HSE06": -0.12}, {"member": "cell 7, site 131, In 28 (5 O and 1 H)", "r²SCAN": -0.2, "LAK": -0.18, "HSE06": -0.2}], "agreement": {"margin": 0.05, "all methods": {"on_each_member's_sign": {"agree": 4, "disagree": 0, "too_close_to_tell": 4}, "on_each_pair's_order": {"agree": 20, "disagree": 0, "too_close_to_tell": 8}}, "LAK against r²SCAN": {"on_each_member's_sign": {"agree": 4, "disagree": 0, "too_close_to_tell": 4}, "on_each_pair's_order": {"agree": 21, "disagree": 0, "too_close_to_tell": 7}, "mean_difference": 0.0025, "mean_absolute_difference_as_percent_of_the_mean_size": 19.8, "mean_absolute_difference_in_changes_between_members_as_percent_of_their_mean_size": 18.7}, "HSE06 against r²SCAN": {"on_each_member's_sign": {"agree": 6, "disagree": 0, "too_close_to_tell": 2}, "on_each_pair's_order": {"agree": 23, "disagree": 0, "too_close_to_tell": 5}, "mean_difference": -0.01, "mean_absolute_difference_as_percent_of_the_mean_size": 12.3, "mean_absolute_difference_in_changes_between_members_as_percent_of_their_mean_size": 12.8}}}, {"quantity": "the In 3d shift of the nearest metal to an H on metal at charge +2, with the hole, in eV", "methods_and_checks": ["Plane-wave PAW DFT in VASP 6.6.1, with the potentials In_d, Ga_d_GW, Zn, O and H, at 450 eV, in a periodic amorphous cell of about 72 metal atoms, made self-consistent at the one k-point (¼, ¼, ¼). Each run begins with a rough one in PBEsol, which in a charged cell gives a BRMIX warning, as it starts from neutral atoms. Every run is a single point at a structure that r²SCAN relaxed in our DFT code, in a cell that a learned potential had quenched. A defect's structure is a minimum from a search about one site. It needn't be the lowest there, nor its charge the stable one. The cell has one defect for about 100 O, and a uniform background cancels any charge. Its O are matched to the perfect film's by the least movement, which also names any vacant site, and a distance from the defect is from the nearest of that site and its H. r²SCAN and LAK are meta-GGAs, and HSE06 is a screened hybrid. A shift is a core electron's binding energy, as XPS sees it, less its element's mean in the perfect cell. An initial-state shift has no hole, and is that of the depth of r²SCAN's 1s level, for the metals too. A shift with the hole comes from the cost in total energy of taking an electron from one atom's O 1s, In 3d, Ga 2p or Zn 2p shell and out of the cell, while the valence electrons relax, without spin, and the atoms and the other core electrons are held. That cost less the 1s level's depth is set against its mean over eight O, or two atoms of that metal, drawn at random from the perfect cell, and the difference is added to the initial-state shift. A defect's cell is aligned with the perfect one on the levels of the half of the atoms that lie furthest from the defect. The atoms described are any hydroxyl's O, the nearest metal to any H on metal and, where electrons are trapped, the nearby metal or pair of metals whose spheres gain most s electrons in r²SCAN. Beside an H, those must also match the metals that hold the electrons in our DFT code. If that leaves no O or no metal, the most changed one is added, which is that within 4 Å whose 1s level the defect moves most, up or down. In, Ga and Zn count as bonded to O within 2.65, 2.35 and 2.5 Å, and to H within 2.45, 2.2 and 2.25, and H to O within 1.3. An initial-state shift can have the wrong sign beside a defect: in our first 450 or so defects, r²SCAN's hole added 0.4 to 1.0 eV at a hydroxyl, and took 0.3 to 1.0 eV from a metal with trapped electrons, 0.2 ± 0.1 from a hydride's metal and 0.1 ± 0.2 from an O beside a vacancy. Beside a charged defect that was alone, with no free carriers, the shifts would be roughly 0.2 eV higher for each positive charge and lower for each negative one, which can be 100% of them, and that isn't added. The few drawn atoms leave the zero of the shifts with a hole unsure by about 0.04 eV, or 8% of a shift of 0.5 eV. In five defects' cells, a cutoff of 600 eV or four k-points moved r²SCAN's shifts by at most 0.01 eV, or 2% of their mean size. Between gases, such shifts were within about 5% of those of PySCF with all electrons, though each metal had only two or three gases. No larger cell was tried, and no second code has repeated a film. Against hydroxyls' measured O 1s shifts in eight crystalline hydroxides and oxyhydroxides, r²SCAN's were 14% (0.16 eV) off on average, mostly too small, which passes our bar of 25%. LAK's and HSE06's were 12% off. In amorphous InGaZnO₄, ZnGa₂O₄ and ZnAl₂O₄, seven separations of O 1s from a metal's line, less the same in that metal's own oxide, were 92% (0.23 eV) off in r²SCAN, which misses that bar, though the sources themselves scatter by 0.1 to 0.3 eV. The shifts of metal–metal bonds in GaSe and InSe had the right sign and were 33% too small, but are too few for a test. No shift at a vacancy or a hydride was checked."], "members": [{"member": "cell 1, site 97, In 21 (4 O and 1 H)", "r²SCAN": 0.48, "LAK": 0.47, "HSE06": 0.52}, {"member": "cell 2, site 135, In 6 (4 O and 1 H)", "r²SCAN": 0.32, "LAK": 0.32, "HSE06": 0.34}, {"member": "cell 4, site 126, In 7 (5 O and 1 H)", "r²SCAN": 0.0, "LAK": 0.01, "HSE06": -0.03}, {"member": "cell 6, site 82, In 1 (5 O and 1 H)", "note": "Its form leaves a lasting rearrangement of the film.", "r²SCAN": 0.13, "LAK": 0.16, "HSE06": 0.15}], "agreement": {"margin": 0.05, "all methods": {"on_each_member's_sign": {"agree": 3, "disagree": 0, "too_close_to_tell": 1}, "on_each_pair's_order": {"agree": 6, "disagree": 0}}, "LAK against r²SCAN": {"on_each_member's_sign": {"agree": 3, "disagree": 0, "too_close_to_tell": 1}, "on_each_pair's_order": {"agree": 6, "disagree": 0}, "mean_difference": 0.0075, "mean_absolute_difference_as_percent_of_the_mean_size": 5.4, "mean_absolute_difference_in_changes_between_members_as_percent_of_their_mean_size": 8.0}, "HSE06 against r²SCAN": {"on_each_member's_sign": {"agree": 3, "disagree": 0, "too_close_to_tell": 1}, "on_each_pair's_order": {"agree": 6, "disagree": 0}, "mean_difference": 0.0125, "mean_absolute_difference_as_percent_of_the_mean_size": 11.8, "mean_absolute_difference_in_changes_between_members_as_percent_of_their_mean_size": 12.9}}}, {"quantity": "the O 1s shift of the most changed O within 4 Å at charge 0, with the hole, in eV", "methods_and_checks": ["Plane-wave PAW DFT in VASP 6.6.1, with the potentials In_d, Ga_d_GW, Zn, O and H, at 450 eV, in a periodic amorphous cell of about 72 metal atoms, made self-consistent at the one k-point (¼, ¼, ¼). Each run begins with a rough one in PBEsol, which in a charged cell gives a BRMIX warning, as it starts from neutral atoms. Every run is a single point at a structure that r²SCAN relaxed in our DFT code, in a cell that a learned potential had quenched. A defect's structure is a minimum from a search about one site. It needn't be the lowest there, nor its charge the stable one. The cell has one defect for about 100 O, and a uniform background cancels any charge. Its O are matched to the perfect film's by the least movement, which also names any vacant site, and a distance from the defect is from the nearest of that site and its H. r²SCAN and LAK are meta-GGAs, and HSE06 is a screened hybrid. A shift is a core electron's binding energy, as XPS sees it, less its element's mean in the perfect cell. An initial-state shift has no hole, and is that of the depth of r²SCAN's 1s level, for the metals too. A shift with the hole comes from the cost in total energy of taking an electron from one atom's O 1s, In 3d, Ga 2p or Zn 2p shell and out of the cell, while the valence electrons relax, without spin, and the atoms and the other core electrons are held. That cost less the 1s level's depth is set against its mean over eight O, or two atoms of that metal, drawn at random from the perfect cell, and the difference is added to the initial-state shift. A defect's cell is aligned with the perfect one on the levels of the half of the atoms that lie furthest from the defect. The atoms described are any hydroxyl's O, the nearest metal to any H on metal and, where electrons are trapped, the nearby metal or pair of metals whose spheres gain most s electrons in r²SCAN. Beside an H, those must also match the metals that hold the electrons in our DFT code. If that leaves no O or no metal, the most changed one is added, which is that within 4 Å whose 1s level the defect moves most, up or down. In, Ga and Zn count as bonded to O within 2.65, 2.35 and 2.5 Å, and to H within 2.45, 2.2 and 2.25, and H to O within 1.3. An initial-state shift can have the wrong sign beside a defect: in our first 450 or so defects, r²SCAN's hole added 0.4 to 1.0 eV at a hydroxyl, and took 0.3 to 1.0 eV from a metal with trapped electrons, 0.2 ± 0.1 from a hydride's metal and 0.1 ± 0.2 from an O beside a vacancy. Beside a charged defect that was alone, with no free carriers, the shifts would be roughly 0.2 eV higher for each positive charge and lower for each negative one, which can be 100% of them, and that isn't added. The few drawn atoms leave the zero of the shifts with a hole unsure by about 0.04 eV, or 8% of a shift of 0.5 eV. In five defects' cells, a cutoff of 600 eV or four k-points moved r²SCAN's shifts by at most 0.01 eV, or 2% of their mean size. Between gases, such shifts were within about 5% of those of PySCF with all electrons, though each metal had only two or three gases. No larger cell was tried, and no second code has repeated a film. Against hydroxyls' measured O 1s shifts in eight crystalline hydroxides and oxyhydroxides, r²SCAN's were 14% (0.16 eV) off on average, mostly too small, which passes our bar of 25%. LAK's and HSE06's were 12% off. In amorphous InGaZnO₄, ZnGa₂O₄ and ZnAl₂O₄, seven separations of O 1s from a metal's line, less the same in that metal's own oxide, were 92% (0.23 eV) off in r²SCAN, which misses that bar, though the sources themselves scatter by 0.1 to 0.3 eV. The shifts of metal–metal bonds in GaSe and InSe had the right sign and were 33% too small, but are too few for a test. No shift at a vacancy or a hydride was checked."], "members": [{"member": "cell 1, site 97, O 102 (In2Zn2)", "note": "Its form leaves a lasting rearrangement of the film.", "r²SCAN": 0.09, "LAK": 0.08, "HSE06": 0.07}, {"member": "cell 2, site 135, O 139 (In3Zn)", "r²SCAN": 0.03, "LAK": 0.03, "HSE06": 0.04}, {"member": "cell 3, site 139, O 145 (In3Zn)", "r²SCAN": -0.17, "LAK": -0.15, "HSE06": -0.16}, {"member": "cell 4, site 126, O 141 (In3Zn)", "note": "Its form leaves a lasting rearrangement of the film.", "r²SCAN": 0.42, "LAK": 0.41, "HSE06": 0.44}, {"member": "cell 5, site 97, O 160 (In4)", "note": "Its form relaxes to another structure in HSE06.", "r²SCAN": -0.19, "LAK": -0.19, "HSE06": -0.18}, {"member": "cell 6, site 82, O 85 (In2Zn2)", "note": "Its form leaves a lasting rearrangement of the film.", "r²SCAN": -0.1, "LAK": -0.1, "HSE06": -0.12}, {"member": "cell 7, site 131, O 86 (In2Zn)", "r²SCAN": -0.01, "LAK": -0.02, "HSE06": -0.02}], "agreement": {"margin": 0.05, "all methods": {"on_each_member's_sign": {"agree": 5, "disagree": 0, "too_close_to_tell": 2}, "on_each_pair's_order": {"agree": 17, "disagree": 0, "too_close_to_tell": 4}}, "LAK against r²SCAN": {"on_each_member's_sign": {"agree": 5, "disagree": 0, "too_close_to_tell": 2}, "on_each_pair's_order": {"agree": 17, "disagree": 0, "too_close_to_tell": 4}, "mean_difference": -0.00143, "mean_absolute_difference_as_percent_of_the_mean_size": 5.0, "mean_absolute_difference_in_changes_between_members_as_percent_of_their_mean_size": 4.8}, "HSE06 against r²SCAN": {"on_each_member's_sign": {"agree": 5, "disagree": 0, "too_close_to_tell": 2}, "on_each_pair's_order": {"agree": 17, "disagree": 0, "too_close_to_tell": 4}, "mean_difference": 0.0, "mean_absolute_difference_as_percent_of_the_mean_size": 9.9, "mean_absolute_difference_in_changes_between_members_as_percent_of_their_mean_size": 8.1}}}, {"quantity": "the O 1s shift of a hydroxyl's O at charge +2, with the hole, in eV", "methods_and_checks": ["Plane-wave PAW DFT in VASP 6.6.1, with the potentials In_d, Ga_d_GW, Zn, O and H, at 450 eV, in a periodic amorphous cell of about 72 metal atoms, made self-consistent at the one k-point (¼, ¼, ¼). Each run begins with a rough one in PBEsol, which in a charged cell gives a BRMIX warning, as it starts from neutral atoms. Every run is a single point at a structure that r²SCAN relaxed in our DFT code, in a cell that a learned potential had quenched. A defect's structure is a minimum from a search about one site. It needn't be the lowest there, nor its charge the stable one. The cell has one defect for about 100 O, and a uniform background cancels any charge. Its O are matched to the perfect film's by the least movement, which also names any vacant site, and a distance from the defect is from the nearest of that site and its H. r²SCAN and LAK are meta-GGAs, and HSE06 is a screened hybrid. A shift is a core electron's binding energy, as XPS sees it, less its element's mean in the perfect cell. An initial-state shift has no hole, and is that of the depth of r²SCAN's 1s level, for the metals too. A shift with the hole comes from the cost in total energy of taking an electron from one atom's O 1s, In 3d, Ga 2p or Zn 2p shell and out of the cell, while the valence electrons relax, without spin, and the atoms and the other core electrons are held. That cost less the 1s level's depth is set against its mean over eight O, or two atoms of that metal, drawn at random from the perfect cell, and the difference is added to the initial-state shift. A defect's cell is aligned with the perfect one on the levels of the half of the atoms that lie furthest from the defect. The atoms described are any hydroxyl's O, the nearest metal to any H on metal and, where electrons are trapped, the nearby metal or pair of metals whose spheres gain most s electrons in r²SCAN. Beside an H, those must also match the metals that hold the electrons in our DFT code. If that leaves no O or no metal, the most changed one is added, which is that within 4 Å whose 1s level the defect moves most, up or down. In, Ga and Zn count as bonded to O within 2.65, 2.35 and 2.5 Å, and to H within 2.45, 2.2 and 2.25, and H to O within 1.3. An initial-state shift can have the wrong sign beside a defect: in our first 450 or so defects, r²SCAN's hole added 0.4 to 1.0 eV at a hydroxyl, and took 0.3 to 1.0 eV from a metal with trapped electrons, 0.2 ± 0.1 from a hydride's metal and 0.1 ± 0.2 from an O beside a vacancy. Beside a charged defect that was alone, with no free carriers, the shifts would be roughly 0.2 eV higher for each positive charge and lower for each negative one, which can be 100% of them, and that isn't added. The few drawn atoms leave the zero of the shifts with a hole unsure by about 0.04 eV, or 8% of a shift of 0.5 eV. In five defects' cells, a cutoff of 600 eV or four k-points moved r²SCAN's shifts by at most 0.01 eV, or 2% of their mean size. Between gases, such shifts were within about 5% of those of PySCF with all electrons, though each metal had only two or three gases. No larger cell was tried, and no second code has repeated a film. Against hydroxyls' measured O 1s shifts in eight crystalline hydroxides and oxyhydroxides, r²SCAN's were 14% (0.16 eV) off on average, mostly too small, which passes our bar of 25%. LAK's and HSE06's were 12% off. In amorphous InGaZnO₄, ZnGa₂O₄ and ZnAl₂O₄, seven separations of O 1s from a metal's line, less the same in that metal's own oxide, were 92% (0.23 eV) off in r²SCAN, which misses that bar, though the sources themselves scatter by 0.1 to 0.3 eV. The shifts of metal–metal bonds in GaSe and InSe had the right sign and were 33% too small, but are too few for a test. No shift at a vacancy or a hydride was checked."], "members": [{"member": "cell 1, site 97, O 72 (In2Zn)", "r²SCAN": 1.42, "LAK": 1.55, "HSE06": 1.45}, {"member": "cell 2, site 135, O 130 (InZn)", "r²SCAN": 1.88, "LAK": 2.03, "HSE06": 1.92}, {"member": "cell 3, site 139, O 129 (In2)", "note": "Its form relaxes to another structure in HSE06.", "r²SCAN": 1.31, "LAK": 1.5, "HSE06": 1.35}, {"member": "cell 4, site 126, O 122 (In3)", "r²SCAN": 1.33, "LAK": 1.47, "HSE06": 1.35}, {"member": "cell 5, site 97, O 127 (In2Zn)", "r²SCAN": 1.59, "LAK": 1.75, "HSE06": 1.61}, {"member": "cell 6, site 82, O 160 (In3)", "note": "Its form leaves a lasting rearrangement of the film.", "r²SCAN": 1.58, "LAK": 1.74, "HSE06": 1.65}, {"member": "cell 7, site 131, O 145 (InZn)", "r²SCAN": 1.39, "LAK": 1.55, "HSE06": 1.42}], "agreement": {"margin": 0.05, "all methods": {"on_each_member's_sign": {"agree": 7, "disagree": 0}, "on_each_pair's_order": {"agree": 16, "disagree": 0, "too_close_to_tell": 5}}, "LAK against r²SCAN": {"on_each_member's_sign": {"agree": 7, "disagree": 0}, "on_each_pair's_order": {"agree": 16, "disagree": 0, "too_close_to_tell": 5}, "mean_difference": 0.156, "mean_absolute_difference_as_percent_of_the_mean_size": 10.4, "mean_absolute_difference_in_changes_between_members_as_percent_of_their_mean_size": 9.5}, "HSE06 against r²SCAN": {"on_each_member's_sign": {"agree": 7, "disagree": 0}, "on_each_pair's_order": {"agree": 18, "disagree": 0, "too_close_to_tell": 3}, "mean_difference": 0.0357, "mean_absolute_difference_as_percent_of_the_mean_size": 2.4, "mean_absolute_difference_in_changes_between_members_as_percent_of_their_mean_size": 8.3}}}, {"quantity": "the Zn 2p shift of the nearest metal to an H on metal at charge 0, with the hole, in eV", "methods_and_checks": ["Plane-wave PAW DFT in VASP 6.6.1, with the potentials In_d, Ga_d_GW, Zn, O and H, at 450 eV, in a periodic amorphous cell of about 72 metal atoms, made self-consistent at the one k-point (¼, ¼, ¼). Each run begins with a rough one in PBEsol, which in a charged cell gives a BRMIX warning, as it starts from neutral atoms. Every run is a single point at a structure that r²SCAN relaxed in our DFT code, in a cell that a learned potential had quenched. A defect's structure is a minimum from a search about one site. It needn't be the lowest there, nor its charge the stable one. The cell has one defect for about 100 O, and a uniform background cancels any charge. Its O are matched to the perfect film's by the least movement, which also names any vacant site, and a distance from the defect is from the nearest of that site and its H. r²SCAN and LAK are meta-GGAs, and HSE06 is a screened hybrid. A shift is a core electron's binding energy, as XPS sees it, less its element's mean in the perfect cell. An initial-state shift has no hole, and is that of the depth of r²SCAN's 1s level, for the metals too. A shift with the hole comes from the cost in total energy of taking an electron from one atom's O 1s, In 3d, Ga 2p or Zn 2p shell and out of the cell, while the valence electrons relax, without spin, and the atoms and the other core electrons are held. That cost less the 1s level's depth is set against its mean over eight O, or two atoms of that metal, drawn at random from the perfect cell, and the difference is added to the initial-state shift. A defect's cell is aligned with the perfect one on the levels of the half of the atoms that lie furthest from the defect. The atoms described are any hydroxyl's O, the nearest metal to any H on metal and, where electrons are trapped, the nearby metal or pair of metals whose spheres gain most s electrons in r²SCAN. Beside an H, those must also match the metals that hold the electrons in our DFT code. If that leaves no O or no metal, the most changed one is added, which is that within 4 Å whose 1s level the defect moves most, up or down. In, Ga and Zn count as bonded to O within 2.65, 2.35 and 2.5 Å, and to H within 2.45, 2.2 and 2.25, and H to O within 1.3. An initial-state shift can have the wrong sign beside a defect: in our first 450 or so defects, r²SCAN's hole added 0.4 to 1.0 eV at a hydroxyl, and took 0.3 to 1.0 eV from a metal with trapped electrons, 0.2 ± 0.1 from a hydride's metal and 0.1 ± 0.2 from an O beside a vacancy. Beside a charged defect that was alone, with no free carriers, the shifts would be roughly 0.2 eV higher for each positive charge and lower for each negative one, which can be 100% of them, and that isn't added. The few drawn atoms leave the zero of the shifts with a hole unsure by about 0.04 eV, or 8% of a shift of 0.5 eV. In five defects' cells, a cutoff of 600 eV or four k-points moved r²SCAN's shifts by at most 0.01 eV, or 2% of their mean size. Between gases, such shifts were within about 5% of those of PySCF with all electrons, though each metal had only two or three gases. No larger cell was tried, and no second code has repeated a film. Against hydroxyls' measured O 1s shifts in eight crystalline hydroxides and oxyhydroxides, r²SCAN's were 14% (0.16 eV) off on average, mostly too small, which passes our bar of 25%. LAK's and HSE06's were 12% off. In amorphous InGaZnO₄, ZnGa₂O₄ and ZnAl₂O₄, seven separations of O 1s from a metal's line, less the same in that metal's own oxide, were 92% (0.23 eV) off in r²SCAN, which misses that bar, though the sources themselves scatter by 0.1 to 0.3 eV. The shifts of metal–metal bonds in GaSe and InSe had the right sign and were 33% too small, but are too few for a test. No shift at a vacancy or a hydride was checked."], "members": [{"member": "cell 1, site 97, Zn 57 (3 O and 1 H)", "note": "Its form leaves a lasting rearrangement of the film.", "r²SCAN": 0.34, "LAK": 0.34, "HSE06": 0.29}, {"member": "cell 3, site 139, Zn 37 (3 O and 2 H)", "r²SCAN": 0.01, "LAK": -0.05, "HSE06": 0.01}, {"member": "cell 5, site 97, Zn 47 (3 O and 1 H)", "note": "Its form relaxes to another structure in HSE06.", "r²SCAN": 0.14, "LAK": 0.16, "HSE06": 0.11}, {"member": "cell 6, site 82, Zn 50 (3 O and 1 H)", "note": "Its form leaves a lasting rearrangement of the film.", "r²SCAN": -0.17, "LAK": -0.27, "HSE06": -0.21}, {"member": "cell 7, site 131, Zn 40 (3 O and 1 H)", "r²SCAN": 0.32, "LAK": 0.28, "HSE06": 0.32}], "agreement": {"margin": 0.05, "all methods": {"on_each_member's_sign": {"agree": 4, "disagree": 0, "too_close_to_tell": 1}, "on_each_pair's_order": {"agree": 9, "disagree": 0, "too_close_to_tell": 1}}, "LAK against r²SCAN": {"on_each_member's_sign": {"agree": 4, "disagree": 0, "too_close_to_tell": 1}, "on_each_pair's_order": {"agree": 9, "disagree": 0, "too_close_to_tell": 1}, "mean_difference": -0.036, "mean_absolute_difference_as_percent_of_the_mean_size": 22.4, "mean_absolute_difference_in_changes_between_members_as_percent_of_their_mean_size": 22.6}, "HSE06 against r²SCAN": {"on_each_member's_sign": {"agree": 4, "disagree": 0, "too_close_to_tell": 1}, "on_each_pair's_order": {"agree": 9, "disagree": 0, "too_close_to_tell": 1}, "mean_difference": -0.024, "mean_absolute_difference_as_percent_of_the_mean_size": 12.2, "mean_absolute_difference_in_changes_between_members_as_percent_of_their_mean_size": 10.5}}}, {"quantity": "the Zn 2p shift of the nearest metal to an H on metal at charge +2, with the hole, in eV", "methods_and_checks": ["Plane-wave PAW DFT in VASP 6.6.1, with the potentials In_d, Ga_d_GW, Zn, O and H, at 450 eV, in a periodic amorphous cell of about 72 metal atoms, made self-consistent at the one k-point (¼, ¼, ¼). Each run begins with a rough one in PBEsol, which in a charged cell gives a BRMIX warning, as it starts from neutral atoms. Every run is a single point at a structure that r²SCAN relaxed in our DFT code, in a cell that a learned potential had quenched. A defect's structure is a minimum from a search about one site. It needn't be the lowest there, nor its charge the stable one. The cell has one defect for about 100 O, and a uniform background cancels any charge. Its O are matched to the perfect film's by the least movement, which also names any vacant site, and a distance from the defect is from the nearest of that site and its H. r²SCAN and LAK are meta-GGAs, and HSE06 is a screened hybrid. A shift is a core electron's binding energy, as XPS sees it, less its element's mean in the perfect cell. An initial-state shift has no hole, and is that of the depth of r²SCAN's 1s level, for the metals too. A shift with the hole comes from the cost in total energy of taking an electron from one atom's O 1s, In 3d, Ga 2p or Zn 2p shell and out of the cell, while the valence electrons relax, without spin, and the atoms and the other core electrons are held. That cost less the 1s level's depth is set against its mean over eight O, or two atoms of that metal, drawn at random from the perfect cell, and the difference is added to the initial-state shift. A defect's cell is aligned with the perfect one on the levels of the half of the atoms that lie furthest from the defect. The atoms described are any hydroxyl's O, the nearest metal to any H on metal and, where electrons are trapped, the nearby metal or pair of metals whose spheres gain most s electrons in r²SCAN. Beside an H, those must also match the metals that hold the electrons in our DFT code. If that leaves no O or no metal, the most changed one is added, which is that within 4 Å whose 1s level the defect moves most, up or down. In, Ga and Zn count as bonded to O within 2.65, 2.35 and 2.5 Å, and to H within 2.45, 2.2 and 2.25, and H to O within 1.3. An initial-state shift can have the wrong sign beside a defect: in our first 450 or so defects, r²SCAN's hole added 0.4 to 1.0 eV at a hydroxyl, and took 0.3 to 1.0 eV from a metal with trapped electrons, 0.2 ± 0.1 from a hydride's metal and 0.1 ± 0.2 from an O beside a vacancy. Beside a charged defect that was alone, with no free carriers, the shifts would be roughly 0.2 eV higher for each positive charge and lower for each negative one, which can be 100% of them, and that isn't added. The few drawn atoms leave the zero of the shifts with a hole unsure by about 0.04 eV, or 8% of a shift of 0.5 eV. In five defects' cells, a cutoff of 600 eV or four k-points moved r²SCAN's shifts by at most 0.01 eV, or 2% of their mean size. Between gases, such shifts were within about 5% of those of PySCF with all electrons, though each metal had only two or three gases. No larger cell was tried, and no second code has repeated a film. Against hydroxyls' measured O 1s shifts in eight crystalline hydroxides and oxyhydroxides, r²SCAN's were 14% (0.16 eV) off on average, mostly too small, which passes our bar of 25%. LAK's and HSE06's were 12% off. In amorphous InGaZnO₄, ZnGa₂O₄ and ZnAl₂O₄, seven separations of O 1s from a metal's line, less the same in that metal's own oxide, were 92% (0.23 eV) off in r²SCAN, which misses that bar, though the sources themselves scatter by 0.1 to 0.3 eV. The shifts of metal–metal bonds in GaSe and InSe had the right sign and were 33% too small, but are too few for a test. No shift at a vacancy or a hydride was checked."], "members": [{"member": "cell 3, site 139, Zn 37 (3 O and 1 H)", "note": "Its form relaxes to another structure in HSE06.", "r²SCAN": 0.44, "LAK": 0.42, "HSE06": 0.47}, {"member": "cell 5, site 97, Zn 47 (3 O and 1 H)", "r²SCAN": 0.2, "LAK": 0.21, "HSE06": 0.19}, {"member": "cell 7, site 131, Zn 40 (3 O and 1 H)", "r²SCAN": 0.92, "LAK": 0.92, "HSE06": 0.95}], "agreement": {"margin": 0.05, "all methods": {"on_each_member's_sign": {"agree": 3, "disagree": 0}, "on_each_pair's_order": {"agree": 3, "disagree": 0}}, "LAK against r²SCAN": {"on_each_member's_sign": {"agree": 3, "disagree": 0}, "on_each_pair's_order": {"agree": 3, "disagree": 0}, "mean_difference": -0.00333, "mean_absolute_difference_as_percent_of_the_mean_size": 1.9, "mean_absolute_difference_in_changes_between_members_as_percent_of_their_mean_size": 4.2}, "HSE06 against r²SCAN": {"on_each_member's_sign": {"agree": 3, "disagree": 0}, "on_each_pair's_order": {"agree": 3, "disagree": 0}, "mean_difference": 0.0167, "mean_absolute_difference_as_percent_of_the_mean_size": 4.5, "mean_absolute_difference_in_changes_between_members_as_percent_of_their_mean_size": 5.6}}}]}